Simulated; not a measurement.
{"title": "H* + H* → H₂(g), at two neighbouring top atoms (Ge–H and Sn–H) on H-covered Ge(111)", "sort": "recombinative desorption", "process": "epitaxy on Ge from the vapour, or its doping, pretreatment or contamination", "equation": "H* + H* → H₂(g)", "surface": "H-covered Ge(111): unreconstructed. Each dangling bond bears H. The site is two neighbouring top atoms (Ge and Sn), which each bear H. In the equation, * marks a group on the surface.", "series": [{"series": "recombinative desorption, as the site's atoms change (reaction: H* + H* → H₂(g); crystal: Ge; face: (111); cover of the other sites: H; site: two neighbouring top atoms)", "what_changes": "the site's atoms", "here": "at two neighbouring top atoms (Ge–H and Sn–H)"}, {"series": "recombinative desorption, as the face changes (reaction: H* + H* → H₂(g); crystal: Ge; cover of the other sites: H; site's atoms: Ge and Sn)", "what_changes": "the face", "here": "(111), at two neighbouring top atoms (Ge–H and Sn–H)"}, {"series": "recombinative desorption, as the reaction changes (crystal: Ge; face: (111); cover of the other sites: H; site: two neighbouring top atoms; site's atoms: Ge and Sn)", "what_changes": "the reaction", "here": "H* + H* → H₂(g), at two neighbouring top atoms (Ge–H and Sn–H)"}], "method": {"slab": "The slab has 8 atomic layers, and was built at the bulk's r²SCAN+rVV10 lattice constants. Its lowest two layers are held, as is the underside's ending of H. The top's reconstruction and cover were chosen, and weren't tested against others. For this record DFT relaxed all but the 27 held atoms of the slab's 90 (SnGe₇₁H₁₈), in a periodic cell of 12.00 by 12.00 Å at 120° (1.25 nm²) that is 27.5 Å high.", "dft": "Plane-wave PAW DFT in our DFT code, with a cutoff of 510 eV (around which the plane waves fade out), a 2×2 mesh of k-points shifted from Γ by 0.5 and 0.5 of a step, Gaussian smearing of 0.02 eV and a dipole correction. Each gas is one molecule in a box, at the same cutoff. Structures were converged on r²SCAN+rVV10's own forces, to 0.03 eV/Å unless a doubt says otherwise, by our optimiser, in which a learned potential only chooses the next point. Each energy is then a single point with a search for lower electronic states, magnetic ones included. The values in HSE06-D3(BJ), rev-vdW-DF2 and RPBE are such single points on r²SCAN+rVV10's structures, and not those methods' own minima or saddles. RPBE has no dispersion term, so can put a state that dispersion binds, as it does a large adsorbed molecule, far too high.", "search": "Paths were searched with the potential PET-MAD (PET-MAD-S 1.6, learned from r²SCAN without spin), with D3(BJ) added. From 1 choice of reacting atoms it relaxed 95 poses with the bonds half made, tried to climb from 1 of them to saddles, and drove the bonds from 10 other starts, and found 11 paths, repeats included. One of the lowest paths was then tried in DFT. Each saddle has a negative curvature in DFT, and was followed down on both sides. A lower path, or another reaction altogether, may exist.", "zero_point_terms": "They are harmonic, from the vibrations of 9 atoms at and around the reacting bonds, with all the others held. Each is for r²SCAN+rVV10's own states, and needn't suit a method whose value is between others."}, "known_errors": ["This sort of step missed our check against measurements. Against 6 measured barriers to the desorption of H₂ from Si, Ge and diamond, and of HCl and HBr from Ge, with zero-point terms added and the lowest of our mechanisms for each, r²SCAN+rVV10 was off by 0.33 eV on average (15% of their mean size), and too high in 4. On the same structures the error was 0.34 eV (15%) in HSE06-D3(BJ), 0.43 eV (19%) in rev-vdW-DF2, 0.49 eV (21%) in RPBE. Of 8 differences over 0.3 eV between those cases, r²SCAN+rVV10 had the right sign in 8, and was off by 0.63 eV (39%) on average. Most of the references rest on desorption peaks with an assumed prefactor, and are uncertain by about 15%. The largest misses, on diamond, are each for one mechanism. ", "In 94 random steps of this kind, a second search with two to four times the tries found a path more than 0.1 eV lower, or one with no barrier, in 6, where barriers averaged 1.0 eV. Six slower ones hadn't ended, and neither search can find a mechanism that wasn't among its routes.", "On our structures, mostly of non-metals, VASP's single points repeated 133 of r²SCAN+rVV10's barriers to 0.008 eV on average (1% of their mean size), and 159 reaction energies to 0.012 eV (1%). A finer k-mesh moved such values by under 0.01 eV on average (under 1%), and by 0.17 eV at most.", "Energies are electronic ones, extrapolated to no smearing, with no zero-point, thermal or entropy terms and no spin–orbit coupling. They hold for this slab and coverage, and the slab's size wasn't varied for this case."], "reacting_bonds": {"site_and_mechanism": "the two groups join and leave", "bonds_to_form": ["H89–H90"], "bonds_to_break": ["Ge5–H89", "Sn1–H90"]}, "outcome": "One saddle was found on the path.", "values": [{"quantity": "barrier", "definition": "The energy of the saddle less that of the surface before the step.", "eV": {"r²SCAN+rVV10": 1.43, "HSE06-D3(BJ)": 1.59, "rev-vdW-DF2": 1.15, "RPBE": 1.23}, "agreement": "The slab's 3 methods with dispersion span 0.44 eV, or 31% of r²SCAN+rVV10's value.", "zero_point_term_to_add_eV": {"r²SCAN+rVV10": -0.08}}, {"quantity": "reverse barrier", "definition": "The energy of the saddle less that of the path's end.", "eV": {"r²SCAN+rVV10": 0.28, "HSE06-D3(BJ)": 0.42, "rev-vdW-DF2": 0.47, "RPBE": 0.55}, "agreement": "The slab's 3 methods with dispersion span 0.19 eV, or 68% of r²SCAN+rVV10's value.", "zero_point_term_to_add_eV": {"r²SCAN+rVV10": -0.02}}, {"quantity": "reaction energy", "definition": "The energy of the products apart less that of the surface before the step. It's negative where the step releases energy. The surface after is the lowest of 3 relaxed forms.", "eV": {"r²SCAN+rVV10": 1.21, "HSE06-D3(BJ)": 1.28, "rev-vdW-DF2": 0.74, "RPBE": 0.63}, "agreement": "The slab's 3 methods with dispersion agree on the sign, and span 0.54 eV, or 45% of r²SCAN+rVV10's value. RPBE, without dispersion, has the same sign as r²SCAN+rVV10.", "zero_point_term_to_add_eV": {"r²SCAN+rVV10": -0.11}}, {"quantity": "reaction energy before anything leaves", "definition": "The energy of the path's end less that of the surface before the step.", "eV": {"r²SCAN+rVV10": 1.15, "HSE06-D3(BJ)": 1.17, "rev-vdW-DF2": 0.69, "RPBE": 0.67}, "agreement": "The slab's 3 methods with dispersion agree on the sign, and span 0.48 eV, or 42% of r²SCAN+rVV10's value. RPBE, without dispersion, has the same sign as r²SCAN+rVV10.", "zero_point_term_to_add_eV": {"r²SCAN+rVV10": -0.06}}, {"quantity": "desorption energy of what leaves", "definition": "The energy of the products apart less that of the path's end. It includes the surface's relaxation afterwards, and no barrier to it was searched for.", "eV": {"r²SCAN+rVV10": 0.07, "HSE06-D3(BJ)": 0.11, "rev-vdW-DF2": 0.06, "RPBE": -0.04}, "agreement": "The slab's 3 methods with dispersion agree on the sign, and span 0.05 eV. RPBE, without dispersion, has the opposite sign to r²SCAN+rVV10.", "zero_point_term_to_add_eV": {"r²SCAN+rVV10": -0.05}}], "rate_constants": {"about": "log₁₀ of rates in s⁻¹ over one saddle at one site, by harmonic transition-state theory. Each takes its method's energies, and r²SCAN+rVV10's quantum vibrations of the atoms that the zero-point terms cover, with those under 50 cm⁻¹ raised to that. The spread is that of the methods with dispersion. It isn't the whole error, since tunnelling, other paths, anharmonic motion and the other atoms' entropy are left out. None is given where a barrier is too low for the theory, or from a molecule that the method binds by under 3kT. They haven't been checked against measurements, and aren't rates of growth or etching.", "tables": [{"of": "From the surface before the step over the saddle.", "rates": [{"celsius": 300, "log10_per_second": {"r²SCAN+rVV10": 1.1, "HSE06-D3(BJ)": -0.3, "rev-vdW-DF2": 3.5, "RPBE": 2.9}, "spread_in_decades": 3.8}, {"celsius": 400, "log10_per_second": {"r²SCAN+rVV10": 2.9, "HSE06-D3(BJ)": 1.7, "rev-vdW-DF2": 5.0, "RPBE": 4.4}, "spread_in_decades": 3.3}, {"celsius": 500, "log10_per_second": {"r²SCAN+rVV10": 4.2, "HSE06-D3(BJ)": 3.2, "rev-vdW-DF2": 6.0, "RPBE": 5.5}, "spread_in_decades": 2.8}]}]}, "states": {"about": "All of these are r²SCAN+rVV10's, unless a key names another method. An atom's number is its place in the cell, and a bonded neighbour is any atom within about 1.3 times the sum of the covalent radii, which at a saddle can be a mere contact. Energies count from the surface before the step, with any arriving gas far away. An imaginary wavenumber is from DFT's curvature along a direction that the optimiser's model gave, so its size is a lower limit. Stiff vibrations are the harmonic ones above 1300 cm⁻¹, of the atoms around the reacting bonds alone. Bader's charges are left out where their basins were doubtful, and on a slab with covalent bonds between like atoms, where their signs can mislead. Löwdin's are on another scale, and are too positive by the electrons that their orbitals miss, as their mean shows. A slab's gap and edges are those of the whole thin slab at its k-points, surface states and underside included, so they aren't the material's own. Those points omit Γ, so they can overstate even the slab's gap, and serve only to compare states. Where a molecule has no bound empty level, its LUMO is a state of its box. The dipole is the whole cell's, and is positive where its positive end is on top.", "in_order": [{"state": "the surface before the step", "is": "a minimum", "energy_eV": 0.0, "lengths_Å": {"H89–H90": 4.04, "Ge5–H89": 1.54, "Sn1–H90": 1.72}, "stiff_vibrations_per_cm": [1845, 2037], "bonded_neighbours_Å": {"Sn1": "H90 1.72, Ge14 2.58, Ge10 2.58, Ge13 2.58", "Ge5": "H89 1.54, Ge18 2.42, Ge14 2.42, Ge17 2.44", "H89": "Ge5 1.54", "H90": "Sn1 1.72"}, "loewdin_charges_e": {"Sn1": 0.34, "Ge5": 0.1, "H89": -0.02, "H90": -0.08, "mean of all atoms": 0.03}, "gap_eV": {"r²SCAN+rVV10": 1.3, "HSE06-D3(BJ)": 1.63}, "band_edges_from_the_vacuum_eV": {"r²SCAN+rVV10": {"highest_filled": -4.62, "lowest_empty": -3.32}, "HSE06-D3(BJ)": {"highest_filled": -4.78, "lowest_empty": -3.15}}, "dipole_e_Å": -0.01}, {"state": "the path's start", "is": "a minimum", "energy_eV": 0.0, "lengths_Å": {"H89–H90": 4.03, "Ge5–H89": 1.54, "Sn1–H90": 1.72}}, {"state": "the saddle", "is": "a saddle", "energy_eV": 1.43, "lengths_Å": {"H89–H90": 0.97, "Ge5–H89": 1.87, "Sn1–H90": 2.08}, "angles_deg": {"Ge5–H89–H90": 136, "Sn1–H90–H89": 133}, "imaginary_wavenumber_per_cm": 218, "stiff_vibrations_per_cm": [1304], "bonded_neighbours_Å": {"Sn1": "H90 2.08, Ge14 2.58, Ge13 2.61, Ge10 2.65", "Ge5": "H89 1.87, Ge14 2.41, Ge17 2.45, Ge18 2.46", "H89": "H90 0.97, Ge5 1.87", "H90": "H89 0.97, Sn1 2.08"}, "loewdin_charges_e": {"Sn1": 0.21, "Ge5": 0.06, "H89": 0.01, "H90": 0.0, "mean of all atoms": 0.03}, "gap_eV": {"r²SCAN+rVV10": 0.58, "HSE06-D3(BJ)": 0.89}, "dipole_e_Å": -0.02}, {"state": "the path's end", "is": "a minimum", "energy_eV": 1.15, "lengths_Å": {"H89–H90": 0.75, "Ge5–H89": 3.12, "Sn1–H90": 3.37}, "stiff_vibrations_per_cm": [4342], "bonded_neighbours_Å": {"Sn1": "Ge13 2.66, Ge14 2.67, Ge10 2.67", "Ge5": "Ge14 2.40, Ge18 2.40, Ge17 2.42", "H89": "H90 0.75", "H90": "H89 0.75"}, "loewdin_charges_e": {"Sn1": 0.07, "Ge5": 0.22, "H89": 0.05, "H90": 0.03, "mean of all atoms": 0.03}, "gap_eV": {"r²SCAN+rVV10": 0.4, "HSE06-D3(BJ)": 0.73}, "dipole_e_Å": -0.07}, {"state": "the surface after the step", "is": "a minimum", "bonded_neighbours_Å": {"Sn1": "Ge13 2.66, Ge10 2.67, Ge14 2.67", "Ge5": "Ge18 2.40, Ge14 2.40, Ge17 2.42"}, "loewdin_charges_e": {"Sn1": 0.08, "Ge5": 0.22, "mean of all atoms": 0.03}, "gap_eV": {"r²SCAN+rVV10": 0.32, "HSE06-D3(BJ)": 0.65}, "band_edges_from_the_vacuum_eV": {"r²SCAN+rVV10": {"highest_filled": -4.7, "lowest_empty": -4.38}, "HSE06-D3(BJ)": {"highest_filled": -4.84, "lowest_empty": -4.2}}, "dipole_e_Å": -0.09}, {"state": "the leaving gas", "is": "a molecule of H₂", "lengths_Å": {"H89–H90": 0.74}, "stiff_vibrations_per_cm": [4431], "bonded_neighbours_Å": {"H89": "H90 0.74", "H90": "H89 0.74"}, "loewdin_charges_e": {"H89": 0.04, "H90": 0.04, "mean of all atoms": 0.04}, "homo_lumo_gap_eV": {"r²SCAN+rVV10": 10.91, "HSE06-D3(BJ)": 11.49}}]}, "structures": {"about": "Positions in Å of the reacting groups and the atoms that hold them, with the vacuum along +z. The slab is periodic in its plane, so two bonded atoms may be printed a cell apart. The minima and saddles are r²SCAN+rVV10's.", "the path's start": "Sn1 0.01 2.30 18.28; Ge5 2.03 5.79 18.10; Ge10 0.01 -0.09 17.32; Ge13 -2.06 3.50 17.32; Ge14 2.08 3.50 17.32; Ge17 0.01 6.92 17.32; Ge18 4.01 6.92 17.30; H89 2.03 5.78 19.64; H90 0.02 2.30 20.00", "the saddle": "Sn1 0.10 2.42 18.42; Ge5 1.98 5.64 18.07; Ge10 0.02 -0.04 17.44; Ge13 -2.01 3.48 17.33; Ge14 2.08 3.43 17.11; Ge17 0.01 6.89 17.32; Ge18 3.99 6.89 17.41; H89 1.30 4.72 19.55; H90 0.80 3.90 19.70", "the path's end": "Sn1 0.00 2.29 18.86; Ge5 2.03 5.72 17.65; Ge10 0.01 0.07 17.38; Ge13 -1.91 3.40 17.37; Ge14 1.93 3.34 17.36; Ge17 -0.04 6.93 17.31; Ge18 4.07 6.95 17.31; H89 1.64 5.55 20.74; H90 1.35 4.91 20.49"}, "run_times": ["relaxations with the learned potential PET-MAD and D3(BJ) (90 atoms): 26 s on 8 vCPUs (AMD EPYC).", "search for the step's paths with the learned potential PET-MAD and D3(BJ) (90 atoms): 574 s on 16 vCPUs (AMD EPYC).", "r²SCAN+rVV10 relaxation in our DFT code, with the learned potential PET-MAD choosing the steps, 8 runs (88 to 92 atoms): 80 to 1,682 s each on 16 vCPUs (AMD EPYC, Intel Xeon).", "r²SCAN+rVV10 single point in our DFT code, with a search for lower electronic states, 10 runs (88 to 90 atoms): 159 to 1,158 s each on 16 vCPUs (AMD EPYC, Intel Xeon, Intel Xeon 6975P-C).", "r²SCAN+rVV10 search for saddles and their ends in our DFT code, with the learned potential PET-MAD choosing the steps (90 atoms): 1,405 s on 16 vCPUs (AMD EPYC).", "r²SCAN+rVV10 relaxation of a molecule in our DFT code, with the learned potential PET-MAD choosing the steps (2 atoms): 28 s on 8 vCPUs (Intel Xeon).", "r²SCAN+rVV10 single point of a molecule in our DFT code, with a search for lower electronic states (2 atoms): 33 s on 8 vCPUs (AMD EPYC 9755).", "rev-vdW-DF2 single point of a molecule in our DFT code, with a search for lower electronic states (2 atoms): 10 s on 8 vCPUs (AMD EPYC).", "RPBE single point of a molecule in our DFT code, with a search for lower electronic states (2 atoms): 5 s on 8 vCPUs (AMD EPYC).", "HSE06-D3(BJ) single point of a molecule in our DFT code, with a search for lower electronic states (2 atoms): 8 s on 8 vCPUs (AMD EPYC).", "rev-vdW-DF2 single point in our DFT code, with a search for lower electronic states (90 atoms): 151 s on 16 vCPUs (AMD EPYC 9755).", "RPBE single point in our DFT code, with a search for lower electronic states (90 atoms): 125 s on 16 vCPUs (AMD EPYC).", "HSE06-D3(BJ) single point in our DFT code, with a search for lower electronic states (90 atoms): 27 s on one H100.", "rev-vdW-DF2 single points on 3 structures in our DFT code, with a search for lower electronic states (90 atoms): 1,224 s on 16 vCPUs (Intel Xeon).", "RPBE single points on 3 structures in our DFT code, with a search for lower electronic states (90 atoms): 457 s on 16 vCPUs (Intel Xeon).", "HSE06-D3(BJ) single points on 3 structures in our DFT code, with a search for lower electronic states (90 atoms): 77 s on one H100.", "r²SCAN+rVV10 force constants by finite differences in our DFT code, 4 runs (88 to 90 atoms): 613 to 2,418 s each on 16 vCPUs (AMD EPYC, Intel Xeon).", "r²SCAN+rVV10 force constants by finite differences in our DFT code (2 atoms): 20 s on 8 vCPUs (AMD EPYC)."]}